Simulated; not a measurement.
{"formula": "SrPdZn2", "space_group": "R-3m", "property": "Bader charges", "method": {"name": "r²SCAN, with Bader's analysis of the density", "program": "our DFT code", "known_error": "In our tests on over 100 crystals, our DFT code's and VASP's mean charges of an element differed by 0.01 e in the median, and by about 0.3 e at most, in perchlorates, where our DFT code's match a calculation with all the electrons."}, "notes": ["A Bader charge is not an oxidation state: in a salt it's usually smaller, and in an alloy it also counts how the atoms share the space.", "Our own script averages the atoms' charges, and gives any maximum of the density on a bond between two like atoms of a non-metal or metalloid to those atoms.", "Electrons between the atoms, as in an electride, count as an atom's unless the density has a maximum there."], "structure": {"cell": {"a": 4.372, "c": 16.145}, "sites": [["Sr", "3a", 0, 0, 0], ["Pd", "3b", 0, 0, 0.5], ["Zn", "6c", 0, 0, 0.1957]], "relaxed_in": "r²SCAN", "starting_structure": "a calculated one from the Alexandria database"}, "values": {"mean_charges_e": {"Sr": 1.38, "Pd": -1.08, "Zn": -0.15}, "mean_basin_volumes_Å3": {"Sr": 21.5, "Pd": 27.7, "Zn": 19.9}}, "ground_state": {"method": "r²SCAN", "program": "our DFT code", "energy_above_hull_meV_per_atom": 17, "magnetic_order": "none"}, "run_times": {"this_property": ["Our DFT code, r²SCAN single point with Bader charges (4 atoms, 2,560 k-points): 17 s on 4 vCPUs (AMD EPYC)."]}}